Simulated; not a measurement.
{"formula": "Y2Co2O7", "space_group": "R-3", "property": "orbital make-up of the electronic states", "method": {"name": "r²SCAN+U (U = 2.3 eV on Co), with Löwdin's projections of the states", "program": "our DFT code", "known_error": "In our tests on eleven compounds of Cr to Ni, VASP's U, which acts on other orbitals than our DFT code's, gave the d states 1 to 9 points more of the valence edge, in one made the lowest empty state another band's, and moved the d states' centre up by up to 0.4 eV and the anion's p down by up to 0.6 in the five where those were compared, while another choice of orbitals often changes a share by 10 to 60% of itself."}, "notes": ["Our DFT code projects the states on free atoms' orbitals, made orthogonal by Löwdin's method, and our own script averages over energy, so counts and shares are approximate.", "A shell's centre is the mean energy of the middle 80% of its filled states, over all its element's atoms, and its marks are the means around their 10% and 90% points. Its count includes its share of the bonds, so a formally empty shell has one too.", "What a shell has below the lowest energy that is counted, as in the 2s bands of N, O and F, is left out, so its count can be short.", "Energies are from the valence-band top, and states are counted down to −12 eV. A shell may have gaps between its marks, so its centre is a mean and needn't be a level. Weight in a distant band can pull a mark far out, and the centre too.", "The U lowers the filled states of the shell that it acts on and raises the empty ones, so these figures depend on its size.", "The shares of the highest filled and the lowest empty state are means over any states that are degenerate with them. Those within 0.3 eV can differ, since a flatter band nearby can outweigh that state.", "The rest of the states lies in shells that aren't named, such as most elements' outer s, or in no orbital, as between the atoms. Most metals' empty p shells aren't projected on, so their neighbours' counts and shares take in part of that weight.", "The d shell of Y is wide enough to take in part of the neighbours' states, so its weight in the filled states can be too high.", "The remaining notes are on the crystal's structure and ground state.", "In our tests on oxides, the gap in r²SCAN with a U missed measured ones by 0.5 eV on average, and was about as often too wide as too narrow.", "r²SCAN+U can choose the wrong magnetic order, or give one to a crystal that really has none.", "With a U, an order of the d orbitals can distort a crystal far more than it really does."], "caution": "The crystal's structure or ground state is in some doubt; see the notes after the results.", "values": {"filled_shells": {"Y 4d": {"electrons_per_atom": 1.1, "centre_eV": -3.01, "lower_mark_eV": -4.9, "upper_mark_eV": -0.9}, "Co 3d": {"electrons_per_atom": 6.9, "centre_eV": -3.32, "lower_mark_eV": -5.5, "upper_mark_eV": -0.8}, "O 2p": {"electrons_per_atom": 4.9, "centre_eV": -2.49, "lower_mark_eV": -5.1, "upper_mark_eV": -0.5}}, "shares_within_0.3_eV_of_the_valence_band_top_percent": {"O 2p": 77, "Co 3d": 20, "Y 4d": 2, "the rest": 1}, "shares_within_0.3_eV_of_the_conduction_band_bottom_percent": {"Co 3d": 54, "O 2p": 35, "Y 4d": 5, "the rest": 6}, "shares_of_the_highest_filled_state_percent": {"O 2p": 80, "Co 3d": 18, "Y 4d": 1, "the rest": 1}, "shares_of_the_lowest_empty_state_percent": {"Co 3d": 57, "O 2p": 29, "Y 4d": 7, "the rest": 7}}, "structure": {"cell": {"a": 6.96, "c": 16.989}, "sites": [["Y", "3a", 0, 0, 0], ["Y", "9d", 0.5, 0, 0.5], ["Co", "3b", 0, 0, 0.5], ["Co", "9e", 0.5, 0, 0], ["O", "6c", 0, 0, 0.1253], ["O", "18f", 0.0629, 0.5285, 0.359], ["O", "18f", 0.0632, 0.5331, 0.1092]], "relaxed_in": "r²SCAN+U (U = 2.3 eV on Co)", "starting_structure": "a calculated one from the Materials Project"}, "ground_state": {"method": "r²SCAN+U", "program": "our DFT code", "energy_above_hull_meV_per_atom": 56, "magnetic_order": "ferrimagnetic"}, "notes_on_the_results": {"notes": ["The remaining notes are on the crystal's structure and ground state.", "The crystal's structure is within 0.1 Å of space group Fd-3m.", "The crystal's relaxation began in space group Fd-3m with 22 atoms in the primitive cell, and didn't keep that symmetry.", "Its opposed Co moments are equal, as in an antiferromagnet, and it counts as ferrimagnetic only because no symmetry relates their sites.", "The electrons with a U may settle in several states, and this is the lowest that a search found in this cell."]}, "run_times": {"this_property": ["Our DFT code, r²SCAN+U single point with density of states (22 atoms, 5×5×5 k-mesh, 10×10×10 k-mesh for the density of states, spin-polarised): 3.0 min on 16 vCPUs (AMD EPYC)."]}}